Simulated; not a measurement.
{"formula": "YB4", "space_group": "P4/mbm", "property": "dilute substitutional solute", "of": {"solute": "Ba", "on_the_site_of": "Y"}, "method": {"name": "r²SCAN supercell, relaxed in a fixed cell and corrected for its strain", "program": "dft", "known_error": "In pure non-magnetic metals, plain r²SCAN missed 22 measured heats of solution by 0.13 eV on average and up to 0.5, 32 changes of volume by 0.6 Å³ and up to 3.8, with transition metals' the worst, and 18 bindings with a vacancy by 0.07 eV and up to 0.2, and all three heats at saturation were 0.3 to 0.7 eV too high; no compound was checked."}, "notes": ["One atom of Ba took the place of one of Y in a supercell of 80 atoms that repeats every 10.0 Å, and the atoms were relaxed in the fixed cell.", "No site between the atoms was calculated. Each relaxation kept its starting symmetry, so a lower form with less would have been missed. Zero-point motion and the entropy of vibrations are left out."], "caution": "Some of these results are doubtful; see the notes after them.", "values": {"replaces": "Y", "heat_of_solution_from_its_element_eV": -0.23, "chemical_potential_of_the_replaced_atom_for_that_heat_from_its_element_eV": -3.23, "heat_of_solution_at_saturation_eV": 2.04, "change_of_volume_Å3_per_solute_atom": 10.7}, "structure": {"cell": {"a": 7.103, "c": 4.018}, "sites": [["Y", "4g", 0.1819, 0.6819, 0], ["B", "4e", 0, 0, 0.2032], ["B", "4h", 0.4127, 0.9127, 0.5], ["B", "8j", 0.0385, 0.1757, 0.5]], "relaxed_in": "r²SCAN", "starting_structure": "a calculated one from the Materials Project"}, "ground_state": {"method": "r²SCAN", "program": "dft", "energy_above_hull_meV_per_atom": 0, "magnetic_order": "none"}, "notes_on_the_results": {"notes": ["Its heat of solution on Y is −0.23 eV, counted from bcc Ba (space group Im-3m), so dissolving it gives off heat. That is for the growth of the host that favours the solute most, with a chemical potential, counted from the element at 0 K, of −3.23 eV for Y, in equilibrium with solid YB₁₂ from the Materials Project. At saturation the heat on Y is 2.04 eV, with chemical potentials, counted from the elements at 0 K, of 0.00 eV for Ba and −0.95 eV for Y, in equilibrium with elemental Ba and solid BaB₆ from the Materials Project. The higher that is, the less dissolves there. The other elements' sites weren't calculated, and may be cheaper.", "Relaxing moves the nearest atoms: 18 B by 0.05 Å outwards on average. By the cell's stress and the host's bulk modulus, each atom of Ba would swell the crystal by 10.7 Å³, or 106% of a mean atom's volume. For the fixed cell's strain, 0.05 eV has been taken off its energy there. For so large a misfit, larger cells changed the heats by up to 0.2 eV in our tests. No moment was put on the solute."]}, "run_times": {"this_property": ["Choice of a supercell: 3 s on 16 vCPUs (AMD EPYC).", "r²SCAN single point, 4 runs: from 12 s (20 atoms, 800 k-points) to 82 s (80 atoms, 200 k-points) on 16 vCPUs (AMD EPYC), summing to 2.0 min.", "r²SCAN relaxation in a fixed cell, 2 runs (80 atoms, 3×3×3 k-mesh, 5 steps): 35 to 40 s each on 16 vCPUs (AMD EPYC).", "Together these used 53 vCPU-minutes.", "Its runs, timed or not, include those on the perfect crystal, but not any shared ones behind its elements' energies and its competing phases."]}}